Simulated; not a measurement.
{"formula": "CaAuInGa", "space_group": "C2/m", "property": "Bader charges", "method": {"name": "r²SCAN, with Bader's analysis of the density", "program": "our DFT code", "known_error": "In our tests on over 100 crystals, our DFT code's and VASP's mean charges of an element differed by 0.01 e in the median, and by about 0.3 e at most, in perchlorates, where our DFT code's match a calculation with all the electrons."}, "notes": ["A Bader charge is not an oxidation state: in a salt it's usually smaller, and in an alloy it also counts how the atoms share the space.", "Our own script averages the atoms' charges, and gives any maximum of the density on a bond between two like atoms of a non-metal or metalloid to those atoms.", "Electrons between the atoms, as in an electride, count as an atom's unless the density has a maximum there.", "The values leave out spin–orbit coupling."], "values": {"mean_charges_e": {"Ca": 1.39, "Au": -1.32, "In": -0.01, "Ga": -0.06}, "mean_basin_volumes_Å3": {"Ca": 14.1, "Au": 27.4, "In": 25.6, "Ga": 19.3}}, "structure": {"cell": {"a": 10.551, "b": 4.522, "c": 7.245, "beta": 92.28}, "sites": [["Ca", "4i", 0.0825, 0, 0.2734], ["Au", "4i", 0.2064, 0, 0.718], ["In", "4i", 0.3624, 0, 0.0521], ["Ga", "4i", 0.3763, 0, 0.4454]], "relaxed_in": "r²SCAN", "starting_structure": "a calculated one from the Open Quantum Materials Database"}, "ground_state": {"method": "r²SCAN", "program": "our DFT code", "energy_above_hull_meV_per_atom": 1, "magnetic_order": "none"}, "run_times": {"this_property": ["Our DFT code, r²SCAN single point with Bader charges (8 atoms, 576 k-points): 15 s on 16 vCPUs (AMD EPYC)."]}}